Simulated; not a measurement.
{"formula": "TiAl", "space_group": "P4/mmm", "property": "dilute substitutional solute", "of": {"solute": "Mn"}, "method": {"name": "r²SCAN supercell, relaxed in a fixed cell and corrected for its strain", "program": "dft", "known_error": "In pure non-magnetic metals, plain r²SCAN missed 22 measured heats of solution by 0.13 eV on average and up to 0.5, 32 changes of volume by 0.6 Å³ and up to 3.8, with transition metals' the worst, and 18 bindings with a vacancy by 0.07 eV and up to 0.2, and all three heats at saturation were 0.3 to 0.7 eV too high; no compound was checked; no magnet was checked in this functional."}, "notes": ["Those differ slightly, which adds to the error of any difference between the runs, and can by itself fail a check.", "One atom of Mn took the place of one of Al or Ti in an antiferromagnetic supercell of 48 atoms that repeats every 9.4 Å, and the atoms were relaxed in the fixed cell. Each of two unlike sites was calculated.", "No site between the atoms was calculated. Each relaxation kept its starting symmetry, so a lower form with less would have been missed. Zero-point motion and the entropy of vibrations are left out."], "caution": "Some of these results are doubtful; see the notes after them.", "structure": {"cell": {"a": 2.81, "c": 4.075}, "sites": [["Ti", "1a", 0, 0, 0], ["Al", "1d", 0.5, 0.5, 0.5]], "relaxed_in": "r²SCAN", "starting_structure": "a calculated one from the Materials Project"}, "values": {"heat_of_solution_from_its_element_eV": null, "heat_of_solution_at_saturation_eV": null, "change_of_volume_Å3_per_solute_atom": null}, "ground_state": {"method": "r²SCAN", "program": "dft", "energy_above_hull_meV_per_atom": 0, "magnetic_order": "antiferromagnetic", "kind_of_order_is_decided_in_this_method": false}, "notes_on_the_results": {"notes": ["With the Mn on Al, a check fails. It changes the moments of atoms over 5.7 Å away by up to 0.8 μB, so the supercell has left the crystal's magnetic state. So the numbers below are only as calculated, and none counts as a value.", "Its heat of solution on Al is −0.14 eV, counted from antiferromagnetic δ-Mn (space group Im-3m, lower in r²SCAN than its usual form), so dissolving it gives off heat. That is for the growth of the host that favours the solute most, with a chemical potential, counted from the element at 0 K, of −0.74 eV for Al, in equilibrium with solid Ti₃Al from the Materials Project. It would be −0.02 eV on Ti, in the growth that favours each. So those differences aren't site preferences. In a growth in which the host is poorest in Al, the Mn prefers the site of Al to that of Ti by 0.34 eV. In a growth in which the host is poorest in Ti, the Mn prefers the site of Ti to that of Al by 0.11 eV. At saturation the heat on Ti is 0.20 eV, with chemical potentials, counted from the elements at 0 K, of −0.22 eV for Mn and −0.37 eV for Ti, in equilibrium with solid TiAl₂ from the Materials Project and solid Ti₂MnAl from the Materials Project. The higher that is, the less dissolves.", "Relaxing moves the nearest atoms: 4 Al by 0.04 Å inwards on average; 8 Ti by 0.01 Å inwards on average. By the cell's stress and the host's bulk modulus, each atom of Mn would swell the crystal by 1.4 Å³, or 9% of a mean atom's volume. The Mn has a moment of 3.40 μB. A real solute's may fluctuate or be screened, which this calculation can't show, and its size and heat depend on it. The cell has a net moment of 2.66 μB, against the solute's.", "The remaining notes are on the crystal's structure and ground state.", "The magnetic order is undecided, since the lowest states are too close to rank with confidence. Only some starts reach its moments, and DFT often gives such a metal moments that the real one lacks, so this one's may not be real."]}, "run_times": {"this_property": ["Choice of a supercell: 3 s on 16 vCPUs (AMD EPYC).", "r²SCAN single point, 6 runs (spin-polarised): from 29 s (4 atoms, 2,520 k-points) to 4.2 min (48 atoms, 210 k-points) on 16 vCPUs (AMD EPYC), summing to 9.3 min.", "r²SCAN relaxation in a fixed cell, 4 runs (48 atoms, 3×3×3 k-mesh, spin-polarised): from 73 s (4 steps) to 2.3 min (2 steps) on 16 vCPUs (AMD EPYC), summing to 7.3 min.", "r²SCAN single point, 3 runs (48 atoms, spin-polarised): from 23 min (3×3×3 k-mesh) to 3.1 h (210 k-points) on 16 vCPUs (AMD EPYC), summing to 4.2 h.", "r²SCAN relaxation in a fixed cell, with its SCF unconverged (48 atoms, 3×3×3 k-mesh, spin-polarised): 12 min on 16 vCPUs (AMD EPYC).", "r²SCAN relaxation in a fixed cell (48 atoms, 3×3×3 k-mesh, spin-polarised, 4 steps): 26 min on 32 vCPUs (AMD EPYC).", "Together these used 89 vCPU-hours.", "Its runs, timed or not, include those on the perfect crystal, but not any shared ones behind its elements' energies and its competing phases."]}}